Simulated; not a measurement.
{"material": "Ir(111) on BaF₂(110) (fluorite structure)", "family": "metal films on oxides and halides", "design": {"metal": "Ir(111)", "substrate": "BaF2(110)"}, "interface": "Ir(111) on BaF₂(110) (fluorite structure)", "metal_structure": "fcc", "model": "A clean film on a clean face, at 0 K. It is strained to a common cell with at least six of its atoms to a layer, and never to a smaller one or a multiple of that, even where the two lattices match, so it usually meets the face at many different sites. The work of adhesion is the work to part them, or twice the metal's surface energy if that is less. The contact angle follows from it by the Young–Dupré equation.", "method": "r²SCAN+rVV10 with PAW at 450 eV, in the DFT code. The learned potential PET-MAD searched for the face's reconstruction and the film's placing, and DFT relaxed the lowest that it found, with the ceramic's lower half held and the film's outer layers rigid. There is no dipole correction. Each material's crystal and surface energy, and an insulator's band edges, were calculated once beforehand, and aren't among this design's timed runs.", "check_against_measurements": {"summary": "The work of adhesion was compared with published wetting, mostly read at second hand (Harding 1970, Ogino 1973, Li 1992, Gladkikh 2015, and others). Nearly all is of liquid drops, whose works were divided by 0.78, the median ratio of the liquids' measured tensions to the calculated surface energies. On 46 pairs, changes were 0.73 J/m² off, against 0.84 for predicting none, but changes of substrate alone were no better than predicting none, and Fe, Co and Ni on silica came out about 1 J/m² too low. So the least change is supported only for a change of metal. A single contact angle, fitted to all pairs, does better, at 0.60. Pairs that reacted in the laboratory were left out, though some are allowed here, such as Ti on MgO. The angle was not scored, and the height and the barrier are unchecked. Three pairs that were found later, on Y₂O₃ and BaTiO₃, were missed by 0.4 to 0.6 J/m², and leave those figures nearly as they are. Only 16 of the listed crystals were compared, so the rest are unchecked, as are films of Sb, Bi and compounds.", "properties": {"work of adhesion": {"bar": "missed, with an error in a change of 0.73 J/m² where at most 0.45 was allowed, and 73% of signs right where 80% were needed", "least_change_taken_as_resolved": "0.8 J/m²"}}, "failed": {"a work of adhesion's change between two substrates": "an error in a change of 0.68 J/m², against a bar of 0.45 and 0.60 for predicting no change"}}, "known_limit": "The work to part is the strained film's, while the metal's surface energy is the unstrained one. The contact angle, the cap on the work of adhesion and any interface energy therefore mix the two, and may be biased where the strain changes the film's area by over 5%, as it does in this cell. The size of that bias wasn't calculated.", "caution": "Some of these results are doubtful; see the notes after them.", "work_of_adhesion_J_per_m2": 0.52, "work_to_part_J_per_m2": 0.52, "work_to_part_before_sides_relax_J_per_m2": 0.76, "work_to_part_by_PET_MAD_J_per_m2": 0.34, "given_back_as_sides_relax_J_per_m2": {"film": 0.02, "ceramic": 0.21}, "contact_angle_degrees": 145, "metal_surface_energy_J_per_m2": 2.91, "ceramic_surface_energy_mean_of_both_faces_J_per_m2": 0.6, "first_layer_above_highest_ceramic_atom_angstrom": 2.18, "first_layer_to_nearest_ceramic_atom": {"Ir–F": {"least_angstrom": 2.1, "mean_angstrom": 3.41, "film_atoms": 16, "film_atoms_near_the_least": 2, "near_means_within_angstrom": 0.35}, "Ir–Ba": {"least_angstrom": 3.41, "mean_angstrom": 3.91, "film_atoms": 16, "film_atoms_near_the_least": 4, "near_means_within_angstrom": 0.35}}, "in_the_top_angstrom_of_a_cell_of_the_bare_face": "2 F and 1 Ba", "area_angstrom2": 107.4, "film_principal_strains": [0.0551, -0.0008], "angle_as_laid_between_film_shortest_in_plane_bond_and_face_shortest_repeat_degrees": 15.8, "k_mesh": [4, 2, 1], "electron_barrier_with_HSE06_edges_eV": 4.35, "ceramic_HSE06_gap_on_its_mesh_eV": 8.87, "barrier_range_over_the_middle_atoms_eV": 0.46, "barrier_definition": "The bulk's HSE06 conduction edge, lined up on the electrostatic potential at the slab's middle atoms, less the slab's r²SCAN+rVV10 Fermi level. The range is the span of those atoms' line-ups. That span is between single sites of a thin, relaxed slab, and isn't the mean's error. In 173 test designs the innermost atoms alone moved the mean by at most about 0.25 eV.", "bulk_HSE06_and_r2SCAN_edges_seconds_on_16_CPUs": 5, "structure_relaxed_by_PET_MAD": {"cell_angstrom": [[4.357, 6.162, 0.0], [-13.071, 6.162, 0.0], [0.0, 0.0, 27.227]], "elements": ["F", "F", "F", "F", "Ba", "Ba", "Ba", "Ba", "F", "F", "F", "F", "F", "F", "F", "F", "Ba", "Ba", "Ba", "Ba", "F", "F", "F", "F", "F", "F", "F", "F", "Ba", "Ba", "Ba", "Ba", "F", "F", "F", "F", "F", "F", "F", "F", "Ba", "Ba", "Ba", "Ba", "F", "F", "F", "F", "Ir", "Ir", "Ir", "Ir", "Ir", "Ir", "Ir", "Ir", "Ir", "Ir", "Ir", "Ir", "Ir", "Ir", "Ir", "Ir", "Ir", "Ir", "Ir", "Ir", "Ir", "Ir", "Ir", "Ir", "Ir", "Ir", "Ir", "Ir", "Ir", "Ir", "Ir", "Ir", "Ir", "Ir", "Ir", "Ir", "Ir", "Ir", "Ir", "Ir", "Ir", "Ir", "Ir", "Ir", "Ir", "Ir", "Ir", "Ir", "Ir", "Ir", "Ir", "Ir", "Ir", "Ir", "Ir", "Ir", "Ir", "Ir", "Ir", "Ir", "Ir", "Ir", "Ir", "Ir"], "positions_angstrom": [[-6.535, 7.587, 5.513], [-2.178, 7.587, 5.513], [-10.891, 7.587, 5.513], [-2.178, 1.425, 5.513], [-8.714, 6.162, 5.547], [-4.357, 6.162, 5.547], [4.356, 6.162, 5.547], [-0.001, 6.162, 5.547], [-6.533, 10.894, 5.5], [-6.533, 4.732, 5.5], [2.181, 4.732, 5.5], [-2.176, 4.732, 5.5], [-8.714, 10.783, 7.596], [-8.714, 4.621, 7.596], [-0.0, 4.621, 7.596], [-4.357, 4.621, 7.596], [-6.535, 9.242, 7.596], [-6.535, 3.081, 7.596], [2.178, 3.081, 7.596], [-2.178, 3.081, 7.596], [-8.714, 7.702, 7.596], [-4.357, 7.702, 7.596], [-0.0, 1.54, 7.596], [-0.0, 7.702, 7.596], [-6.517, 7.696, 9.8], [-2.05, 7.71, 9.908], [-10.945, 7.702, 9.778], [-2.25, 1.554, 9.876], [-8.728, 6.165, 9.847], [-4.344, 6.157, 9.842], [-0.018, 0.047, 9.796], [0.018, 6.118, 9.788], [-6.661, 10.775, 9.911], [-6.56, 4.626, 9.802], [2.255, 4.611, 9.87], [-2.12, 4.624, 9.777], [-8.847, 10.518, 13.005], [-8.742, 4.535, 11.891], [0.025, 4.592, 11.858], [-4.335, 4.387, 11.73], [-6.481, 9.162, 11.972], [-2.234, 9.32, 11.974], [2.108, 3.014, 11.964], [-2.103, 3.158, 11.967], [-8.733, 7.925, 11.751], [-4.333, 7.786, 11.871], [-0.013, 1.572, 11.866], [0.128, 7.998, 13.007], [-6.209, 11.245, 15.229], [-2.674, 14.672, 15.252], [-3.537, 11.983, 15.207], [-8.149, 13.163, 15.206], [-8.975, 10.439, 15.128], [-5.454, 13.883, 15.224], [-10.858, 12.399, 15.226], [-7.377, 15.814, 15.241], [-12.844, 14.246, 15.125], [-9.272, 17.726, 15.214], [-10.028, 15.076, 15.242], [-14.678, 16.275, 15.25], [-15.554, 13.497, 15.226], [-11.952, 17.03, 15.219], [-17.417, 15.445, 15.225], [-13.885, 18.909, 15.204], [-5.075, 12.36, 17.383], [-5.901, 9.667, 17.377], [-2.372, 13.113, 17.373], [-6.99, 14.27, 17.375], [-7.821, 11.574, 17.343], [-4.274, 15.07, 17.34], [-9.708, 13.513, 17.379], [-10.508, 10.821, 17.338], [-11.658, 15.404, 17.331], [-12.438, 12.746, 17.34], [-8.894, 16.219, 17.394], [-13.513, 17.374, 17.38], [-14.33, 14.662, 17.342], [-10.803, 18.122, 17.379], [-16.249, 16.585, 17.372], [-17.07, 13.897, 17.373], [-3.923, 13.49, 19.513], [-4.74, 10.794, 19.513], [-5.556, 8.099, 19.513], [-5.829, 15.415, 19.513], [-6.646, 12.72, 19.513], [-7.463, 10.024, 19.513], [-8.552, 14.645, 19.513], [-9.369, 11.95, 19.513], [-10.458, 16.571, 19.513], [-11.275, 13.875, 19.513], [-12.092, 11.179, 19.513], [-12.364, 18.496, 19.513], [-13.181, 15.8, 19.513], [-13.998, 13.105, 19.513], [-15.087, 17.726, 19.513], [-15.904, 15.03, 19.513], [-6.283, 11.179, 21.727], [-2.743, 14.645, 21.727], [-3.56, 11.95, 21.727], [-8.189, 13.105, 21.727], [-9.006, 10.409, 21.727], [-5.466, 13.875, 21.727], [-10.912, 12.335, 21.727], [-7.372, 15.8, 21.727], [-12.818, 14.26, 21.727], [-9.278, 17.726, 21.727], [-10.095, 15.03, 21.727], [-14.724, 16.186, 21.727], [-15.541, 13.49, 21.727], [-12.001, 16.956, 21.727], [-17.447, 15.415, 21.727], [-13.907, 18.881, 21.727]]}, "structure_relaxed_by_DFT": {"cell_angstrom": [[4.357, 6.162, 0.0], [-13.071, 6.162, 0.0], [0.0, 0.0, 27.227]], "elements": ["F", "F", "F", "F", "Ba", "Ba", "Ba", "Ba", "F", "F", "F", "F", "F", "F", "F", "F", "Ba", "Ba", "Ba", "Ba", "F", "F", "F", "F", "F", "F", "F", "F", "Ba", "Ba", "Ba", "Ba", "F", "F", "F", "F", "F", "F", "F", "F", "Ba", "Ba", "Ba", "Ba", "F", "F", "F", "F", "Ir", "Ir", "Ir", "Ir", "Ir", "Ir", "Ir", "Ir", "Ir", "Ir", "Ir", "Ir", "Ir", "Ir", "Ir", "Ir", "Ir", "Ir", "Ir", "Ir", "Ir", "Ir", "Ir", "Ir", "Ir", "Ir", "Ir", "Ir", "Ir", "Ir", "Ir", "Ir", "Ir", "Ir", "Ir", "Ir", "Ir", "Ir", "Ir", "Ir", "Ir", "Ir", "Ir", "Ir", "Ir", "Ir", "Ir", "Ir", "Ir", "Ir", "Ir", "Ir", "Ir", "Ir", "Ir", "Ir", "Ir", "Ir", "Ir", "Ir", "Ir", "Ir", "Ir", "Ir"], "positions_angstrom": [[-6.535, 7.587, 5.513], [-2.178, 7.587, 5.513], [-10.891, 7.587, 5.513], [-2.178, 1.425, 5.513], [-8.714, 6.162, 5.547], [-4.357, 6.162, 5.547], [4.356, 6.162, 5.547], [-0.001, 6.162, 5.547], [-6.533, 10.894, 5.5], [-6.533, 4.732, 5.5], [2.181, 4.732, 5.5], [-2.176, 4.732, 5.5], [-8.714, 10.783, 7.596], [-8.714, 4.621, 7.596], [0.0, 4.621, 7.596], [-4.357, 4.621, 7.596], [-6.535, 9.242, 7.596], [-6.535, 3.081, 7.596], [2.178, 3.081, 7.596], [-2.178, 3.081, 7.596], [-8.714, 7.702, 7.596], [-4.357, 7.702, 7.596], [0.0, 1.54, 7.596], [0.0, 7.702, 7.596], [-6.51, 7.697, 9.782], [-2.045, 7.703, 9.895], [-10.954, 7.705, 9.762], [-2.258, 1.558, 9.865], [-8.727, 6.172, 9.833], [-4.344, 6.155, 9.832], [-0.021, 0.055, 9.78], [0.021, 6.113, 9.776], [-6.668, 10.787, 9.895], [-6.563, 4.631, 9.782], [2.259, 4.612, 9.861], [-2.117, 4.625, 9.76], [-8.852, 10.516, 13.03], [-8.725, 4.547, 11.854], [0.019, 4.61, 11.848], [-4.337, 4.355, 11.662], [-6.482, 9.186, 11.935], [-2.231, 9.306, 11.935], [2.102, 3.018, 11.941], [-2.102, 3.158, 11.944], [-8.737, 7.982, 11.663], [-4.346, 7.784, 11.85], [-0.017, 1.566, 11.848], [0.138, 8.008, 13.03], [-6.205, 11.241, 15.219], [-2.684, 14.659, 15.231], [-3.541, 11.988, 15.207], [-8.15, 13.168, 15.204], [-8.956, 10.45, 15.128], [-5.438, 13.89, 15.214], [-10.856, 12.396, 15.215], [-7.374, 15.824, 15.228], [-12.827, 14.27, 15.128], [-9.267, 17.732, 15.206], [-10.016, 15.085, 15.23], [-14.69, 16.274, 15.233], [-15.546, 13.496, 15.216], [-11.963, 17.03, 15.211], [-17.412, 15.453, 15.214], [-13.866, 18.923, 15.21], [-5.082, 12.353, 17.368], [-5.909, 9.659, 17.354], [-2.371, 13.113, 17.357], [-6.986, 14.275, 17.356], [-7.83, 11.563, 17.322], [-4.272, 15.07, 17.328], [-9.722, 13.501, 17.354], [-10.514, 10.816, 17.322], [-11.658, 15.402, 17.312], [-12.439, 12.746, 17.319], [-8.896, 16.212, 17.379], [-13.522, 17.36, 17.362], [-14.339, 14.658, 17.323], [-10.798, 18.126, 17.36], [-16.255, 16.582, 17.357], [-17.073, 13.894, 17.36], [-3.924, 13.485, 19.487], [-4.741, 10.79, 19.487], [-5.558, 8.094, 19.487], [-5.83, 15.411, 19.487], [-6.647, 12.715, 19.487], [-7.464, 10.019, 19.487], [-8.553, 14.64, 19.487], [-9.37, 11.945, 19.487], [-10.459, 16.566, 19.487], [-11.276, 13.87, 19.487], [-12.093, 11.175, 19.487], [-12.365, 18.492, 19.487], [-13.182, 15.796, 19.487], [-13.999, 13.1, 19.487], [-15.088, 17.721, 19.487], [-15.905, 15.026, 19.487], [-6.284, 11.175, 21.701], [-2.744, 14.64, 21.701], [-3.561, 11.945, 21.701], [-8.19, 13.1, 21.701], [-9.007, 10.404, 21.701], [-5.467, 13.87, 21.701], [-10.913, 12.33, 21.701], [-7.373, 15.796, 21.701], [-12.819, 14.255, 21.701], [-9.279, 17.721, 21.701], [-10.096, 15.026, 21.701], [-14.725, 16.181, 21.701], [-15.542, 13.485, 21.701], [-12.002, 16.951, 21.701], [-17.448, 15.411, 21.701], [-13.908, 18.876, 21.701]]}, "notes_on_the_results": {"warnings": ["The ceramic's top, from which the height is taken, is at its highest F, and 1.12 Å above the bare face's. Of the atoms in its outer 1 Å, 2 of 8 F have risen by 1.12 Å, 1 of 4 Ba has risen by 0.10 Å and 2 of 8 F have sunk by 0.24 Å. The rest have kept their heights within 0.1 Å."]}, "run_times": ["search of a film's placings with PET-MAD (112 atoms): 87 s on 16 vCPUs (AMD EPYC).", "r²SCAN+rVV10 relaxation of a slab, 5 runs (48 to 112 atoms): 35 to 542 s each on 16 vCPUs (AMD EPYC).", "r²SCAN+rVV10 levels of a slab (112 atoms): 97 s on 16 vCPUs (AMD EPYC)."]}